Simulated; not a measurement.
{"formula": "Cs2RbEuF6", "space_group": "P2_1/c", "property": "Bader charges", "method": {"name": "r²SCAN, with Bader's analysis of the density", "program": "our DFT code", "known_error": "In our tests on over 100 crystals, our DFT code's and VASP's mean charges of an element differed by 0.01 e in the median, and by about 0.3 e at most, in perchlorates, where our DFT code's match a calculation with all the electrons."}, "notes": ["A Bader charge is not an oxidation state: in a salt it's usually smaller, and in an alloy it also counts how the atoms share the space.", "Our own script averages the atoms' charges, and gives any maximum of the density on a bond between two like atoms of a non-metal or metalloid to those atoms.", "The remaining notes are on the crystal's structure and ground state.", "r²SCAN puts Eu's filled 4f levels too high, which narrows the gap of a compound of divalent Eu or closes it, and its volume can be 5% too small. It also binds trivalent Eu too weakly, by about 0.6 eV for each Eu atom beyond its usual error, in our test against measurement.", "Beside the open 4f shell of trivalent Ce, Eu or Yb, the gap in r²SCAN usually opens at the 4f levels, and was 4 to 8 times too narrow in our tests on five oxides.", "r²SCAN can choose the wrong magnetic order, or give one to a crystal that really has none."], "caution": "The crystal's structure or ground state is in some doubt; see the notes after the results.", "structure": {"cell": {"a": 6.872, "b": 6.91, "c": 11.859, "beta": 125.57}, "sites": [["Cs", "4e", 0.259, 0.0319, 0.7492], ["Rb", "2a", 0, 0, 0], ["Eu", "2d", 0.5, 0, 0.5], ["F", "4e", 0.1963, 0.0345, 0.2773], ["F", "4e", 0.2864, 0.6927, 0.0406], ["F", "4e", 0.3557, 0.2474, 0.0475]], "relaxed_in": "r²SCAN", "starting_structure": "a guess, made by putting other elements into another crystal's structure, and relaxing or resizing it with learned potentials"}, "values": {"mean_charges_e": {"Cs": 0.92, "Rb": 0.9, "Eu": 2.25, "F": -0.83}, "mean_basin_volumes_Å3": {"Cs": 37.9, "Rb": 25.8, "Eu": 15.2, "F": 18.7}}, "ground_state": {"method": "r²SCAN", "program": "our DFT code", "energy_above_hull_meV_per_atom": 0, "magnetic_order": "ferromagnetic", "kind_of_order_is_decided_in_this_method": false}, "notes_on_the_results": {"notes": ["The remaining notes are on the crystal's structure and ground state.", "Learned potentials relaxed some other structures of this formula and put them higher, and DFT didn't calculate them, so one may still be lower.", "Its Eu has a moment of about 6 μB, which marks it as trivalent, or nearly so. The real trivalent ion has no moment in its ground state, since its orbital moment, which is left out here, cancels its spin. r²SCAN also puts its one empty majority-spin 4f level at or just above the Fermi level, which closes any real gap or makes it far too narrow.", "The magnetic order is undecided, since the lowest states are too close to rank with confidence."]}, "run_times": {"this_property": ["Our DFT code, r²SCAN single point with Bader charges (20 atoms, 100 k-points, spin-polarised): 1.7 min on 16 vCPUs (Intel Xeon)."]}}